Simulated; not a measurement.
{"formula": "RbTl2ScF6", "space_group": "P2_1/c", "property": "electric field gradients and quadrupole couplings", "method": {"name": "r²SCAN", "program": "dft", "known_error": "In our tests on 74 crystals, 83 quadrupole couplings of various elements lay typically 10% from the measured ones, and within 25% four times in five, though small ones can be far off."}, "notes": ["The gradients are for atoms at rest. Vzz is the tensor's principal value of largest size. A coupling is the size of eQVzz/h, for the isotope's tabulated quadrupole moment Q (Stone, IAEA, INDC(NDS)-0833, 2021). A site's number counts its element's sites in the structure's order.", "Spin–orbit coupling is left out, which can move the gradients at and beside Tl. In our tests it moved some heavy elements' by next to nothing, and Bi's in Bi₂Se₃ by over half.", "We haven't compared a gradient at Tl with measurement, so the known error doesn't cover it.", "The remaining notes are on the crystal's structure and ground state.", "The gap of a halide in r²SCAN is typically 25 to 35% too narrow, by our tests.", "With spin–orbit coupling a gap in r²SCAN is usually too narrow, so it needn't be nearer the real one than the gap without."], "caution": "Some of these results are doubtful; see the notes after them.", "structure": {"cell": {"a": 6.091, "b": 6.909, "c": 11.035, "beta": 123.63}, "sites": [["Rb", "2a", 0, 0, 0], ["Tl", "4e", 0.2229, 0.0411, 0.7335], ["Sc", "2d", 0.5, 0, 0.5], ["F", "4e", 0.2058, 0.152, 0.4909], ["F", "4e", 0.2546, 0.7307, 0.9272], ["F", "4e", 0.3637, 0.0742, 0.2922]], "relaxed_in": "r²SCAN", "starting_structure": "a calculated one from the Alexandria database"}, "values": {"sites": {"Rb": {"Vzz_1e21_V_per_m2": -5.77, "asymmetry": 0.24, "isotope": "87Rb", "quadrupole_coupling_size_MHz": 18.6, "highest_NQR_line_MHz": 9.41}, "Tl": {"Vzz_1e21_V_per_m2": 3.04, "asymmetry": 0.81}, "Sc": {"Vzz_1e21_V_per_m2": 1.0, "asymmetry": 0.92, "Vzz_axis": "at 65° to its shortest bond (to F)", "isotope": "45Sc", "quadrupole_coupling_size_MHz": 5.34, "highest_NQR_line_MHz": 1.04}, "F1": {"Vzz_1e21_V_per_m2": -1.38, "asymmetry": 0.94}, "F2": {"Vzz_1e21_V_per_m2": -1.75, "asymmetry": 0.92}, "F3": {"Vzz_1e21_V_per_m2": -1.6, "asymmetry": 0.89}}}, "ground_state": {"method": "r²SCAN", "program": "dft", "energy_above_hull_meV_per_atom": 12, "magnetic_order": "none"}, "notes_on_the_results": {"notes": ["Where the asymmetry is near 1, Vzz's sign and axis say little."]}, "run_times": {"this_property": ["r²SCAN single point with electric field gradients (20 atoms, 96 k-points): 12 s on 16 vCPUs (Intel Xeon)."]}}